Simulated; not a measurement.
{"formula": "RuP3O9", "space_group": "C2/c", "property": "surface energy and band edges", "of": {"face": "(2 0 -1)", "terminations": ["O, with 2 O at 1.36 Å beneath it as cut", "O, with O at 0.13 Å, P at 0.26 Å and O at 0.52 Å beneath it as cut"]}, "method": {"name": "r²SCAN on a slab", "program": "dft"}, "notes": ["The cut isn't flat, but goes round some atoms.", "The cut breaks 6.1 Ru–O (2.01 to 2.08 Å) and 2.0 P–O (1.57 Å) bonds per nm², for the two new faces together.", "The slab's two sides differ, so its energy and stress are their means, and any pair of numbers is in the order of the terminations.", "The slab is bare and stoichiometric. A learned potential (PET-OMat) chose its cut.", "The remaining notes are on the crystal's structure and ground state.", "A real form can lie above another if it is made at high pressure or temperature. DFT can also misrank two forms, as r²SCAN puts rutile above anatase, and hcp Co above bcc.", "r²SCAN can choose the wrong magnetic order, or give one to a crystal that really has none."], "caution": "Some of these results are doubtful; see the notes after them.", "values": {"mean_surface_energy_J_per_m2": null, "ionisation_energy_eV": null, "electron_affinity_eV": null}, "structure": {"cell": {"a": 13.214, "b": 6.513, "c": 9.399, "beta": 126.77}, "sites": [["Ru", "4c", 0.25, 0.25, 0], ["P", "4e", 0, 0.4512, 0.25], ["P", "8f", 0.1141, 0.0947, 0.1809], ["O", "4a", 0, 0, 0], ["O", "8f", 0.0574, 0.3095, 0.1791], ["O", "8f", 0.0999, 0.4304, 0.9105], ["O", "8f", 0.1358, 0.0244, 0.8333], ["O", "8f", 0.2259, 0.1272, 0.1816]], "relaxed_in": "r²SCAN", "starting_structure": "a calculated one from the Materials Project", "slab": {"atoms": 156, "thickness_A": 19.7, "surface_cell": {"a": 6.51, "b": 15.19, "gamma": 90.0}}}, "ground_state": {"method": "r²SCAN", "program": "dft", "energy_above_hull_meV_per_atom": 16, "magnetic_order": "antiferromagnetic"}, "notes_on_the_results": {"notes": ["As cut, the slab has an electric field inside, from a polar cut or from charge that passes between its sides, and it wasn't relaxed. Another termination of this face needn't have one. Such a field tilts a slab's levels, and makes its energy depend on its thickness. So its figures are unreliable, and none is given as a value.", "The remaining notes are on the crystal's structure and ground state.", "The crystal lies 16 meV per atom above another structure of this formula, one from the Materials Project in space group P-1.", "Without a U, the gap in r²SCAN of a compound with moments on an open d shell can be several times too narrow.", "The ground state leaves out spin–orbit coupling, which is strong on Ru, and can change or remove the moments, and with them the order and any gap."], "on_the_method": {"known_error": "None applies, since it gives no value."}}, "run_times": {"this_property": ["The learned potential PET-OMat, first guess at the structure, which DFT may not use (52 atoms): 13 s on 4 vCPUs (AMD EPYC).", "The learned potential PET-OMat, screening and relaxations of candidate slabs, 6 runs: from 10 s (at most 96 atoms) to 28 min (at most 200 atoms, 13 faces) on 16 vCPUs, summing to 43 min.", "r²SCAN single point, 24 runs (spin-polarised): from 38 s (52 atoms, 75 k-points) to 28 min (156 atoms, 30 k-points, cell with vacuum) on 16 vCPUs, summing to 3.4 h.", "r²SCAN single point, 4 runs (156 atoms, 45 k-points, spin-polarised, cell with vacuum): 16 to 20 min each on 32 vCPUs (Intel Xeon), summing to 70 min.", "r²SCAN relaxation in a fixed cell, 14 runs (spin-polarised, cell with vacuum): from 4.4 min (104 atoms, 6 k-points, 11 steps) to 29 min (156 atoms, 18 k-points, 13 steps) on 16 vCPUs, summing to 2.8 h.", "HSE06 single point with band energies (52 atoms, 12 k-points, bands at 1 k-point, spin-polarised): 39 s on 32 vCPUs (AMD EPYC).", "r²SCAN single point with band energies, 5 runs (spin-polarised): from 14 s (52 atoms, 12 k-points, bands at 1 k-point) to 36 min (156 atoms, 30 k-points, bands at 14 k-points, cell with vacuum) on 16 vCPUs, summing to 93 min.", "HSE06 single point, 4 runs (104 atoms, spin-polarised, cell with vacuum): from 12 min (6 k-points) to 15 min (8 k-points) on 32 vCPUs (AMD EPYC), summing to 54 min.", "Together these used 203 vCPU-hours.", "These runs were for 6 cuts of its faces together."]}}